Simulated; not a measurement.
{"formula": "LiLaW2O8", "space_group": "P-1", "property": "electric field gradients and quadrupole couplings", "method": {"name": "r²SCAN", "program": "dft", "known_error": "In our tests on 74 crystals, 83 quadrupole couplings of various elements lay typically 10% from the measured ones, and within 25% four times in five, though small ones can be far off."}, "notes": ["The gradients are for atoms at rest. Vzz is the tensor's principal value of largest size. A coupling is the size of eQVzz/h, for the isotope's tabulated quadrupole moment Q (Stone, IAEA, INDC(NDS)-0833, 2021). A site's number counts its element's sites in the structure's order.", "Spin–orbit coupling is left out, which can move the gradients at and beside W. In our tests it moved some heavy elements' by next to nothing, and Bi's in Bi₂Se₃ by over half.", "We haven't compared a gradient at W1 and W2 with measurement, so the known error doesn't cover it.", "The remaining notes are on the crystal's structure and ground state.", "In a wide-gap oxide of Ti, V, Nb, Ta, Mo or W, the gap in r²SCAN is typically 0 to 15% below the measured edge of absorption, by our tests."], "caution": "Some of these results are doubtful; see the notes after them.", "values": {"sites": {"Li": {"Vzz_1e21_V_per_m2": -0.22, "asymmetry": 0.76, "isotope": "7Li", "quadrupole_coupling_size_MHz": 0.212, "highest_NQR_line_MHz": 0.116}, "La": {"Vzz_1e21_V_per_m2": 7.16, "asymmetry": 0.55, "Vzz_axis": "at 56° to its shortest bond (to O)", "isotope": "139La", "quadrupole_coupling_size_MHz": 35.7, "highest_NQR_line_MHz": 7.4}, "W1": {"Vzz_1e21_V_per_m2": 24.2, "asymmetry": 0.56}, "W2": {"Vzz_1e21_V_per_m2": 26.7, "asymmetry": 0.44}, "O1": {"Vzz_1e21_V_per_m2": -1.12, "asymmetry": 0.85, "isotope": "17O", "quadrupole_coupling_size_MHz": 0.693, "highest_NQR_line_MHz": 0.188}, "O2": {"Vzz_1e21_V_per_m2": -2.9, "asymmetry": 0.5, "isotope": "17O", "quadrupole_coupling_size_MHz": 1.8, "highest_NQR_line_MHz": 0.516}, "O3": {"Vzz_1e21_V_per_m2": -2.31, "asymmetry": 0.82, "isotope": "17O", "quadrupole_coupling_size_MHz": 1.43, "highest_NQR_line_MHz": 0.389}, "O4": {"Vzz_1e21_V_per_m2": -1.38, "asymmetry": 0.87, "isotope": "17O", "quadrupole_coupling_size_MHz": 0.857, "highest_NQR_line_MHz": 0.231}, "O5": {"Vzz_1e21_V_per_m2": 1.13, "asymmetry": 0.76, "isotope": "17O", "quadrupole_coupling_size_MHz": 0.701, "highest_NQR_line_MHz": 0.193}, "O6": {"Vzz_1e21_V_per_m2": -1.76, "asymmetry": 0.91, "isotope": "17O", "quadrupole_coupling_size_MHz": 1.09, "highest_NQR_line_MHz": 0.292}, "O7": {"Vzz_1e21_V_per_m2": 2.23, "asymmetry": 0.17, "isotope": "17O", "quadrupole_coupling_size_MHz": 1.38, "highest_NQR_line_MHz": 0.411}, "O8": {"Vzz_1e21_V_per_m2": -2.29, "asymmetry": 0.76, "isotope": "17O", "quadrupole_coupling_size_MHz": 1.42, "highest_NQR_line_MHz": 0.391}}}, "structure": {"cell": {"a": 7.134, "b": 7.401, "c": 7.599, "alpha": 114.19, "beta": 115.54, "gamma": 91.03}, "sites": [["Li", "2i", 0.2549, 0.1711, 0.0014], ["La", "2i", 0.1834, 0.7868, 0.4579], ["W", "2i", 0.2554, 0.7931, 0.0237], ["W", "2i", 0.3575, 0.4014, 0.7175], ["O", "2i", 0.0385, 0.802, 0.0847], ["O", "2i", 0.1404, 0.493, 0.8049], ["O", "2i", 0.1823, 0.1487, 0.5711], ["O", "2i", 0.1808, 0.8658, 0.8102], ["O", "2i", 0.2945, 0.4875, 0.5204], ["O", "2i", 0.3854, 0.6691, 0.2534], ["O", "2i", 0.4417, 0.0305, 0.2446], ["O", "2i", 0.485, 0.3277, 0.013]], "relaxed_in": "r²SCAN", "starting_structure": "a calculated one from the Materials Project"}, "ground_state": {"method": "r²SCAN", "program": "dft", "energy_above_hull_meV_per_atom": 0, "magnetic_order": "none"}, "notes_on_the_results": {"notes": ["Where the asymmetry is near 1, Vzz's sign and axis say little."]}, "run_times": {"this_property": ["r²SCAN single point with electric field gradients (24 atoms, 144 k-points): 9 s on 16 vCPUs (AMD EPYC)."]}}